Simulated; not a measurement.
{"formula": "HgRh2Se4", "space_group": "Fd-3m", "property": "point defect", "of": {"defect": "interstitial Rh"}, "method": {"name": "DD-RSH-CAM supercell at one k-point, with the atoms held where r²SCAN left them after a search in PBEsol, and corrected for its size", "program": "VASP 6.6.1, with our DFT code for the band gap and the permittivities, and pydefect 0.10.1 for the correction"}, "notes": ["Charges from +4 to +1 were calculated, in a supercell of 56 atoms whose images lie 10.7 Å apart. There, at one mean-value k-point, away from Γ, VASP relaxed eleven defect structures with PBEsol, and then, with r²SCAN, the best at each charge that the defect held. A relaxation stops, often at its first step in the second functional, once it is predicted to gain under 4 meV more in the first or 8 meV in the second, and that gain is counted. One that runs out of steps may have up to 50 meV left. The size correction (after Kumagai and Oba) uses a static permittivity of 19.0, from our DFT code's perturbation theory with r²SCAN. That functional gives this crystal a direct gap of only 0.50 eV, so the permittivity is a rough one, from a coarse k-mesh that avoids the points of high symmetry.", "Each charge's spin was chosen at a k-point that splits degenerate levels, and in PBEsol unless another came close there, so a higher one may be the true one. Only its likeliest places were calculated, so a lower one may have been missed. Only the nearest neighbours are listed, so longer bonds may be left out.", "A shallow level's depth isn't the hybrid's own, since the model takes its mass and permittivity from the study in r²SCAN."], "caution": "Some of these results are doubtful; see the notes after them.", "structure": {"origin_choice": 2, "cell": {"a": 10.717}, "sites": [["Hg", "8a", 0.125, 0.125, 0.125], ["Rh", "16d", 0.5, 0.5, 0.5], ["Se", "32e", 0.268, 0.268, 0.268]], "relaxed_in": "r²SCAN", "starting_structure": "a calculated one, made by putting other elements into a structure from the Materials Project or the Crystallography Open Database and relaxing it with the learned potential PET-OMat"}, "values": {"host_band_gap_eV": 0.93}, "ground_state": {"method": "r²SCAN", "program": "our DFT code", "energy_above_hull_meV_per_atom": 2, "magnetic_order": "none"}, "notes_on_the_results": {"notes": ["Those differ slightly, which adds to the error of any difference between the runs, and can by itself fail a check.", "VASP then ran DD-RSH-CAM on three of the defect's structures and on the perfect cell, with the atoms held. Those are the states that were stable in r²SCAN or might become so, with any other spin that lay lowest in PBEsol but that neither of the two could hold, and the hybrid hasn't tested any other charge. The valence-band top is the perfect cell's highest level, moved by r²SCAN's step from its k-point to the true top, and the gap of 0.9 eV is DD-RSH-CAM's by our DFT code. These values leave out spin–orbit coupling, which narrows the ground state's gap by 0.09 eV. DD-RSH-CAM's share of exact exchange falls from 100% at short range to 6% at long range, which is the inverse of the crystal's electronic permittivity, and is half way between at 0.4 Å. Where a band edge is made of d levels whose shell isn't full, DD-RSH-CAM's gap can be far too wide: by 1 to 3 eV in the monoxides from MnO to NiO (Liu et al., 2020, J. Phys.: Condens. Matter 32, 015502). In our tests it is 0.7 eV too wide in TiO₂, whose shell is empty, and in LiCoO₂, whose cobalt has no moment, it is 6.5 eV where HSE06 gives 4.2.", "The study in r²SCAN has these doubts. A separate search, for the crystal's doping limits, found this defect lower, with a formation energy at the valence-band top of 1.19 eV at a charge of +2. So which charges are stable isn't settled, nor is any level or energy that this undercuts. The hybrid ran only on its structures, so a level beside a charge of +2 isn't settled here either.", "As the Fermi level rises through the gap, the defect's charge seems to go from +2 to +1, then 0. (+2/+1) isn't settled, and came out 0.17 eV above the valence-band top and 0.76 eV below the conduction-band bottom. (+1/0) is shallow: no supercell had that charge, and a hydrogen-like model with a calculated band mass of 0.3 free-electron masses binds it by roughly 0.011 eV. No negative state was found to be stable in the gap.", "Counting from the valence-band top, the study from r²SCAN's energies, in HSE06's gap of 1.0 eV, has (+1/0) shallow, about 0.011 eV from the conduction-band bottom by a hydrogen-like model. Not all of that study's levels are settled.", "At a charge of +2, with one unpaired electron and 67% of the atoms' spin on one Rh, it has 4 Se at 2.36 to 2.57 Å, 2 Rh at 2.66 Å and 1 Hg at 2.68 Å. At a charge of +1, it has 4 Se at 2.35 to 2.63 Å, 1 Hg at 2.65 Å and 2 Rh at 2.68 Å.", "Where Rh has a partly filled d or f shell, its levels are less sure, since its structures and spins come from semilocal functionals, and a hybrid too can misplace such a shell. This method can miss carriers that trap themselves on low-spin Co in its oxides, so it may miss one on Rh here, and a shallow level may in truth be deep. No run was made at a charge of 0, so a deeper state there isn't ruled out. No run was made at a negative charge, since the search stops where PBEsol shows no level of the defect's own for more electrons, so such a state isn't ruled out. That near the valence-band top, and at so high a charge, (+2/+1) may not lie in the gap at all, given the error of the correction for the cell's size. Not every starting structure settled in the search for a distortion that traps an electron at a charge of +3, so a lower state at a charge of +2 may have been missed.", "The remaining notes are on the crystal's structure and ground state.", "In r²SCAN, a gap as narrow as this crystal's is often half the real one, or less."], "on_the_method": {"known_error": "This sort of defect wasn't checked systematically, but donors' levels deeper than 0.1 eV were 0.4 eV from measured ones on average, and anion vacancies' 0.2 eV."}}, "run_times": {"this_property": ["Our DFT code, r²SCAN DFPT permittivity and Born charges with their ground state (14 atoms, 5×5×5 k-mesh, 7×7×7 k-mesh for the density and further k-points of its own for the field's response): 64 s on 16 vCPUs (Intel Xeon).", "Our DFT code, RPA@r²SCAN dielectric matrix at one q-point with its ground state (14 atoms, 1 k-point, 1,284 empty bands, 150 eV screening cutoff): 27 s on 16 vCPUs (Intel Xeon).", "Our DFT code, DD-RSH-CAM single point, 2 runs (14 atoms, 4×4×4 k-mesh): 59 to 71 s each on 16 vCPUs.", "Our DFT code, DD-RSH-CAM's screened stand-in single point with band energies (14 atoms, 4×4×4 k-mesh, bands at 2 k-points): 65 s on 16 vCPUs (AMD EPYC).", "Our DFT code, r²SCAN single point (14 atoms, 3×3×3 k-mesh): 9 s on 4 vCPUs (Intel Xeon).", "Our DFT code, HSE06 single point with band energies (14 atoms, 4×4×4 k-mesh, bands at 2 k-points): 2.0 min on 16 vCPUs (Intel Xeon).", "Our DFT code, HSE06 single point (14 atoms, 4×4×4 k-mesh): 22 s on 16 vCPUs (AMD EPYC).", "Our DFT code, r²SCAN single point with band energies (14 atoms, 4×4×4 k-mesh, bands at 4 k-points): 17 s on 4 vCPUs (Intel Xeon).", "Our DFT code, r²SCAN DFPT permittivity and Born charges with their ground state (14 atoms, 3×3×3 k-mesh): 8.6 min on 4 vCPUs (Intel Xeon).", "Our DFT code, r²SCAN DFPT Γ-point phonons with their ground state (14 atoms, 3×3×3 k-mesh): 14 min on 16 vCPUs (Intel Xeon).", "pydefect, finite-size charge corrections, 19 runs: 2 to 3 s each on 4 vCPUs, summing to 42 s.", "Its runs, timed or not, include those on the perfect crystal, and the semilocal search for the defect's structures."]}}